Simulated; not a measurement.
{"series": "The ions of Ta(O)X3, in the gas", "what_changes": "the ligand X", "about": "These values are gathered from the members' own records, and the series may have further members that aren't given here. A pair of members is compared in the methods that have both. The methods disagree on it if two put it in opposite orders, each by more than any stated margin, and it's otherwise too close to tell if one is within that margin. Signs are counted likewise. A percentage is null where the mean size is within the margin. Agreement between methods doesn't show that they're right.", "quantities": [{"quantity": "the vertical ionisation energy, in eV", "methods_and_checks": ["Single points in PySCF, in a triple-zeta basis with diffuse functions (quadruple zeta for CCSD(T)), on ωB97X-D3(BJ) structures, with a shared spin–orbit shift and, unless the value is vertical, zero-point energy. A member may never have been made. The check that follows covers only the members that are marked as within it. On 24 measured vertical ionisation energies of transition metals' compounds (d⁰ and d¹⁰ halides and oxides, metallocenes and two carbonyls), ωB97M-V is off by a mean of 0.22 eV (2.3%), which passes the limit of 5% that was set beforehand, as do its trends."], "members": [{"member": "Ta(O)Me3 (X = Me)", "ωB97M-V": 10.34, "PBE0-D3(BJ)": 9.98, "r²SCAN-D4": 9.72, "B2GP-PLYP-D3(BJ)": 10.08, "CCSD(T)": 10.25}, {"member": "TaOF3 (X = F)", "ωB97M-V": 12.7, "PBE0-D3(BJ)": 12.6, "r²SCAN-D4": 12.48, "B2GP-PLYP-D3(BJ)": 12.99, "CCSD(T)": 12.99}, {"member": "TaOCl3 (X = Cl)", "ωB97M-V": 11.97, "PBE0-D3(BJ)": 11.6, "r²SCAN-D4": 11.33, "B2GP-PLYP-D3(BJ)": 12.26, "CCSD(T)": 12.09}, {"member": "TaO(NH2)3 (X = NH2, amido)", "note": "In the reference determinant of B2GP-PLYP-D3(BJ), TaO(NH2)3⁺ at the neutral's structure is a mixture of spins (⟨S²⟩ is 0.90, against 0.75 for a pure doublet), which makes B2GP-PLYP-D3(BJ) less sure.", "ωB97M-V": 9.19, "PBE0-D3(BJ)": 8.78, "r²SCAN-D4": 8.52, "B2GP-PLYP-D3(BJ)": 9.0, "CCSD(T)": 9.1}, {"member": "TaO(OH)3 (X = OH, hydroxo)", "note": "In r²SCAN-D4, TaO(OH)3⁺ at the neutral's structure slid away from the electronic state that it started in.", "ωB97M-V": 11.55, "PBE0-D3(BJ)": 11.41, "r²SCAN-D4": 11.05, "B2GP-PLYP-D3(BJ)": 11.8, "CCSD(T)": 11.83}, {"member": "TaO(OMe)3 (X = OMe, methoxo)", "ωB97M-V": 10.4, "PBE0-D3(BJ)": 9.81, "r²SCAN-D4": 9.39, "B2GP-PLYP-D3(BJ)": 10.14}], "agreement": {"margin": 0.05, "all methods": {"on_each_member's_sign": {"agree": 6, "disagree": 0}, "on_each_pair's_order": {"agree": 14, "disagree": 1}}, "PBE0-D3(BJ) against ωB97M-V": {"on_each_member's_sign": {"agree": 6, "disagree": 0}, "on_each_pair's_order": {"agree": 14, "disagree": 1}, "mean_difference": -0.328, "mean_absolute_difference_as_percent_of_the_mean_size": 3.0, "mean_absolute_difference_in_changes_between_members_as_percent_of_their_mean_size": 13.9}, "r²SCAN-D4 against ωB97M-V": {"on_each_member's_sign": {"agree": 6, "disagree": 0}, "on_each_pair's_order": {"agree": 14, "disagree": 1}, "mean_difference": -0.61, "mean_absolute_difference_as_percent_of_the_mean_size": 5.5, "mean_absolute_difference_in_changes_between_members_as_percent_of_their_mean_size": 19.0}, "B2GP-PLYP-D3(BJ) against ωB97M-V": {"on_each_member's_sign": {"agree": 6, "disagree": 0}, "on_each_pair's_order": {"agree": 15, "disagree": 0}, "mean_difference": 0.02, "mean_absolute_difference_as_percent_of_the_mean_size": 2.3, "mean_absolute_difference_in_changes_between_members_as_percent_of_their_mean_size": 20.5}, "CCSD(T) against ωB97M-V": {"on_each_member's_sign": {"agree": 5, "disagree": 0}, "on_each_pair's_order": {"agree": 10, "disagree": 0}, "mean_difference": 0.102, "mean_absolute_difference_as_percent_of_the_mean_size": 1.6, "mean_absolute_difference_in_changes_between_members_as_percent_of_their_mean_size": 13.1}}}, {"quantity": "the adiabatic ionisation energy, in eV", "methods_and_checks": ["Single points in PySCF, in a triple-zeta basis with diffuse functions (quadruple zeta for CCSD(T)), on ωB97X-D3(BJ) structures, with a shared spin–orbit shift and, unless the value is vertical, zero-point energy. A member may never have been made. Each ion has the lowest form that any start reached. Other isomers weren't searched for, and may lie lower. The check that follows covers only the members that are marked as within it. On 23 measured adiabatic ionisation energies of transition metals' compounds (small oxides, carbonyls, Cp compounds and three monofluorides), ωB97M-V is off by a mean of 0.22 eV (2.9%), which passes the limit of 5% that was set beforehand, as do its trends."], "members": [{"member": "Ta(O)Me3 (X = Me)", "ωB97M-V": 9.62, "PBE0-D3(BJ)": 9.4, "r²SCAN-D4": 9.26, "B2GP-PLYP-D3(BJ)": 9.44, "CCSD(T)": 9.53}, {"member": "TaOF3 (X = F)", "ωB97M-V": 11.81, "PBE0-D3(BJ)": 11.72, "r²SCAN-D4": 11.68, "B2GP-PLYP-D3(BJ)": 12.06, "CCSD(T)": 12.06}, {"member": "TaOCl3 (X = Cl)", "ωB97M-V": 11.36, "PBE0-D3(BJ)": 11.19, "r²SCAN-D4": 11.12, "B2GP-PLYP-D3(BJ)": 11.57, "CCSD(T)": 11.57}, {"member": "TaO(NH2)3 (X = NH2, amido)", "ωB97M-V": 9.02, "PBE0-D3(BJ)": 8.79, "r²SCAN-D4": 8.62, "B2GP-PLYP-D3(BJ)": 8.92, "CCSD(T)": 8.98}, {"member": "TaO(OH)3 (X = OH, hydroxo)", "ωB97M-V": 10.04, "PBE0-D3(BJ)": 9.96, "r²SCAN-D4": 9.96, "B2GP-PLYP-D3(BJ)": 10.25, "CCSD(T)": 10.3}, {"member": "TaO(OMe)3 (X = OMe, methoxo)", "ωB97M-V": 9.31, "PBE0-D3(BJ)": 9.17, "r²SCAN-D4": 9.13, "B2GP-PLYP-D3(BJ)": 9.42}], "agreement": {"margin": 0.05, "all methods": {"on_each_member's_sign": {"agree": 6, "disagree": 0}, "on_each_pair's_order": {"agree": 14, "disagree": 0, "too_close_to_tell": 1}}, "PBE0-D3(BJ) against ωB97M-V": {"on_each_member's_sign": {"agree": 6, "disagree": 0}, "on_each_pair's_order": {"agree": 15, "disagree": 0}, "mean_difference": -0.155, "mean_absolute_difference_as_percent_of_the_mean_size": 1.5, "mean_absolute_difference_in_changes_between_members_as_percent_of_their_mean_size": 5.7}, "r²SCAN-D4 against ωB97M-V": {"on_each_member's_sign": {"agree": 6, "disagree": 0}, "on_each_pair's_order": {"agree": 15, "disagree": 0}, "mean_difference": -0.232, "mean_absolute_difference_as_percent_of_the_mean_size": 2.3, "mean_absolute_difference_in_changes_between_members_as_percent_of_their_mean_size": 11.5}, "B2GP-PLYP-D3(BJ) against ωB97M-V": {"on_each_member's_sign": {"agree": 6, "disagree": 0}, "on_each_pair's_order": {"agree": 14, "disagree": 0, "too_close_to_tell": 1}, "mean_difference": 0.0833, "mean_absolute_difference_as_percent_of_the_mean_size": 1.7, "mean_absolute_difference_in_changes_between_members_as_percent_of_their_mean_size": 15.5}, "CCSD(T) against ωB97M-V": {"on_each_member's_sign": {"agree": 5, "disagree": 0}, "on_each_pair's_order": {"agree": 10, "disagree": 0}, "mean_difference": 0.118, "mean_absolute_difference_as_percent_of_the_mean_size": 1.6, "mean_absolute_difference_in_changes_between_members_as_percent_of_their_mean_size": 13.5}}}, {"quantity": "the adiabatic electron affinity, in eV", "methods_and_checks": ["Single points in PySCF, in a triple-zeta basis with diffuse functions (quadruple zeta for CCSD(T)), on ωB97X-D3(BJ) structures, with a shared spin–orbit shift and, unless the value is vertical, zero-point energy. A member may never have been made. Each ion has the lowest form that any start reached. Other isomers weren't searched for, and may lie lower. The check that follows covers only the members that are marked as within it. On 36 measured adiabatic electron affinities of transition metals' compounds (mostly oxides and carbonyls, with only two halides), ωB97M-V is off by a mean of 0.20 eV (9.8%), which passes the limit of 12% that was set beforehand, as do its trends."], "members": [{"member": "Ta(O)Me3 (X = Me)", "ωB97M-V": 0.24, "PBE0-D3(BJ)": 0.15, "r²SCAN-D4": 0.11, "B2GP-PLYP-D3(BJ)": 0.1, "CCSD(T)": 0.25}, {"member": "TaOF3 (X = F)", "ωB97M-V": 0.96, "PBE0-D3(BJ)": 0.92, "r²SCAN-D4": 0.91, "B2GP-PLYP-D3(BJ)": 0.87, "CCSD(T)": 0.94}, {"member": "TaOCl3 (X = Cl)", "ωB97M-V": 1.69, "PBE0-D3(BJ)": 1.55, "r²SCAN-D4": 1.45, "B2GP-PLYP-D3(BJ)": 1.46, "CCSD(T)": 1.56}, {"member": "TaO(NH2)3 (X = NH2, amido)", "note": "In ωB97M-V the anion lies above the neutral and a free electron, so it's at best metastable.", "ωB97M-V": -0.32, "PBE0-D3(BJ)": -0.36, "r²SCAN-D4": -0.37, "B2GP-PLYP-D3(BJ)": -0.42, "CCSD(T)": -0.28}, {"member": "TaO(OH)3 (X = OH, hydroxo)", "note": "In ωB97M-V the anion lies above the neutral and a free electron, so it's at best metastable.", "ωB97M-V": -0.23, "PBE0-D3(BJ)": -0.25, "r²SCAN-D4": -0.23, "B2GP-PLYP-D3(BJ)": -0.32, "CCSD(T)": -0.21}, {"member": "TaO(OMe)3 (X = OMe, methoxo)", "note": "In ωB97M-V the anion lies above the neutral and a free electron, so it's at best metastable.", "ωB97M-V": -0.25, "PBE0-D3(BJ)": -0.27, "r²SCAN-D4": -0.22, "B2GP-PLYP-D3(BJ)": -0.38}], "agreement": {"margin": 0.05, "all methods": {"on_each_member's_sign": {"agree": 6, "disagree": 0}, "on_each_pair's_order": {"agree": 13, "disagree": 0, "too_close_to_tell": 2}}, "PBE0-D3(BJ) against ωB97M-V": {"on_each_member's_sign": {"agree": 6, "disagree": 0}, "on_each_pair's_order": {"agree": 14, "disagree": 0, "too_close_to_tell": 1}, "mean_difference": -0.0583, "mean_absolute_difference_as_percent_of_the_mean_size": 9.5, "mean_absolute_difference_in_changes_between_members_as_percent_of_their_mean_size": 5.7}, "r²SCAN-D4 against ωB97M-V": {"on_each_member's_sign": {"agree": 6, "disagree": 0}, "on_each_pair's_order": {"agree": 14, "disagree": 0, "too_close_to_tell": 1}, "mean_difference": -0.0733, "mean_absolute_difference_as_percent_of_the_mean_size": 13.6, "mean_absolute_difference_in_changes_between_members_as_percent_of_their_mean_size": 12.3}, "B2GP-PLYP-D3(BJ) against ωB97M-V": {"on_each_member's_sign": {"agree": 6, "disagree": 0}, "on_each_pair's_order": {"agree": 13, "disagree": 0, "too_close_to_tell": 2}, "mean_difference": -0.13, "mean_absolute_difference_as_percent_of_the_mean_size": 21.1, "mean_absolute_difference_in_changes_between_members_as_percent_of_their_mean_size": 6.2}, "CCSD(T) against ωB97M-V": {"on_each_member's_sign": {"agree": 5, "disagree": 0}, "on_each_pair's_order": {"agree": 10, "disagree": 0}, "mean_difference": -0.016, "mean_absolute_difference_as_percent_of_the_mean_size": 6.4, "mean_absolute_difference_in_changes_between_members_as_percent_of_their_mean_size": 7.3}}}, {"quantity": "the peak of the total cross section for ionisation by electrons, in Å²", "methods_and_checks": ["The binary-encounter-Bethe (BEB) model, on PySCF's Hartree–Fock orbitals with its threshold moved to DFT's ionisation energy, or on G₀W₀'s levels from ωB97X-D3(BJ). Both have core potentials beyond Ne. On 1 measured peak cross section of a transition metal's compound, BEB on Hartree–Fock's levels is off by 0.30 Å² (2.0%), but that is too few to judge."], "members": [{"member": "Ta(O)Me3 (X = Me)", "BEB on Hartree–Fock's levels": 14.6, "BEB on G₀W₀'s levels": 16.4}, {"member": "TaOF3 (X = F)", "BEB on Hartree–Fock's levels": 7.45, "BEB on G₀W₀'s levels": 8.75}, {"member": "TaOCl3 (X = Cl)", "BEB on Hartree–Fock's levels": 13.3, "BEB on G₀W₀'s levels": 15.1}, {"member": "TaO(NH2)3 (X = NH2, amido)", "BEB on Hartree–Fock's levels": 13.0, "BEB on G₀W₀'s levels": 15.1}, {"member": "TaO(OH)3 (X = OH, hydroxo)", "BEB on Hartree–Fock's levels": 10.3, "BEB on G₀W₀'s levels": 12.0}, {"member": "TaO(OMe)3 (X = OMe, methoxo)", "BEB on Hartree–Fock's levels": 17.4, "BEB on G₀W₀'s levels": 20.5}], "agreement": {"BEB on G₀W₀'s levels against BEB on Hartree–Fock's levels": {"on_each_member's_sign": {"agree": 6, "disagree": 0}, "on_each_pair's_order": {"agree": 14, "disagree": 0, "too_close_to_tell": 1}, "mean_difference": 1.97, "mean_absolute_difference_as_percent_of_the_mean_size": 15.5, "mean_absolute_difference_in_changes_between_members_as_percent_of_their_mean_size": 16.2}}}, {"quantity": "the mean static electronic polarisability, in Å³", "methods_and_checks": ["ωB97M-V without its VV10 term, in PySCF, with all electrons in x2c-TZVPPall and diffuse functions. The polarisability is the electronic part alone, from the dipole in small static fields. The check that follows covers only the members that are marked as within it. On 16 measured polarisabilities (of hydrides, halides, three metallocenes and OsO4), ωB97M-V is off by a mean of 0.31 Å³ (3.6%), which passes the limit of 6% that was set beforehand, as do its trends."], "members": [{"member": "Ta(O)Me3 (X = Me)", "ωB97M-V": 12.4}, {"member": "TaOF3 (X = F)", "ωB97M-V": 5.67}, {"member": "TaOCl3 (X = Cl)", "ωB97M-V": 12.2}, {"member": "TaO(NH2)3 (X = NH2, amido)", "ωB97M-V": 10.6}, {"member": "TaO(OH)3 (X = OH, hydroxo)", "ωB97M-V": 7.92}, {"member": "TaO(OMe)3 (X = OMe, methoxo)", "ωB97M-V": 14.0}]}]}